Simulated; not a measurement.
{"formula": "Cs3HgCl5", "space_group": "Pnma", "property": "spin–orbit splittings at the band edges", "method": {"name": "r²SCAN with spin–orbit coupling", "program": "dft", "known_error": "In our tests on 11 semiconductors with no atom heavier than tellurium, r²SCAN's split-off energies were typically 5% under the measured ones (in Carrier and Wei, arXiv:cond-mat/0403409), while its gaps are usually too narrow, and its spin splittings have had only one test against measurement (Sakano et al., arXiv:1205.3005)."}, "notes": ["The bands, and so the gap, were made self-consistent with spin–orbit coupling, with no atom moved.", "The crystal has an inversion, which with time reversal keeps every level twofold, so no band's spins are split.", "The remaining notes are on the crystal's structure and ground state.", "The gap of a halide in r²SCAN+rVV10 is typically 25 to 35% too narrow, by our tests."], "values": {"r²SCAN_gap_without_the_coupling_eV": 3.36, "r²SCAN_gap_with_the_coupling_eV": 3.34, "valence_top_at": "Γ", "conduction_bottom_at": "Γ", "valence_spin_splitting_meV": 0, "valence_spin_splitting_coefficient_α_eV_Å": 0, "conduction_spin_splitting_meV": 0, "conduction_spin_splitting_coefficient_α_eV_Å": 0}, "structure": {"cell": {"a": 8.689, "b": 10.808, "c": 13.346}, "sites": [["Cs", "4c", 0.0844, 0.25, 0.0504], ["Cs", "8d", 0.0849, 0.0203, 0.3343], ["Hg", "4c", 0.2126, 0.25, 0.6174], ["Cl", "4c", 0.1122, 0.25, 0.7932], ["Cl", "4c", 0.3296, 0.25, 0.2609], ["Cl", "4c", 0.4644, 0.25, 0.9896], ["Cl", "8d", 0.1875, 0.5452, 0.0697]], "relaxed_in": "r²SCAN+rVV10", "starting_structure": "a calculated one from the Materials Project"}, "ground_state": {"method": "r²SCAN+rVV10", "program": "dft", "energy_above_hull_meV_per_atom": 8, "magnetic_order": "none"}, "notes_on_the_results": {"notes": ["Without the coupling, neither edge is a threefold level that lies clear of the other bands, so no split-off energy is given."]}, "run_times": {"this_property": ["r²SCAN single point (36 atoms, 12 k-points): 25 s on 4 vCPUs (AMD EPYC).", "r²SCAN single point (36 atoms, 36 k-points): 20 s on 16 vCPUs (AMD EPYC).", "r²SCAN single point with band energies, 2 runs (36 atoms, 12 k-points): 15 s (bands at 5 k-points) and 42 s (bands at 52 k-points) on 16 vCPUs (AMD EPYC).", "r²SCAN+SOC single point with band energies (36 atoms, 12 k-points, with a search for the band edges over many further k-points): 55 s on 16 vCPUs (AMD EPYC).", "Together these used 37 vCPU-minutes."]}}